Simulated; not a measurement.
{"series": "Ions by the loss of NH2 from WOₙ(NH2)2, in the gas", "what_changes": "the number of O ligands, n", "about": "These values are gathered from the members' own records, and the series may have further members that aren't given here. A pair of members is compared in the methods that have both. The methods disagree on it if two put it in opposite orders, each by more than any stated margin, and it's otherwise too close to tell if one is within that margin. Signs are counted likewise. A percentage is null where the mean size is within the margin. Agreement between methods doesn't show that they're right.", "quantities": [{"quantity": "the threshold at 0 K of dissociative attachment, with the electron on what is lost, in eV", "methods_and_checks": ["A threshold is the least energy that an electron has to bring for the parts at rest, with no barrier or resonance calculated, and a negative one means that the step gives out energy. Single points in PySCF, in a triple-zeta basis with diffuse functions (quadruple zeta for CCSD(T)), on ωB97X-D3(BJ) structures, with a shared spin–orbit shift and, unless the value is vertical, zero-point energy. A member may never have been made. Each ion has the lowest form that any start reached. Other isomers weren't searched for, and may lie lower. Thresholds of attachment aren't checked against measurements."], "members": [{"member": "e⁻ + W(NH2)2 → W(NH2) + NH2⁻", "note": "The methods disagree on the spin of W(NH2)2: the triplet is lower in ωB97M-V, by up to 0.04 eV. The relaxed W(NH2)2 is taken as the quintet in every method. The methods disagree on the spin of W(NH2): the sextet is lower in PBE0-D3(BJ) and r²SCAN-D4, by up to 0.19 eV. The relaxed W(NH2) is taken as the quartet in every method.", "ωB97M-V": 3.17, "PBE0-D3(BJ)": 3.59, "r²SCAN-D4": 3.67, "B2GP-PLYP-D3(BJ)": 3.32, "CCSD(T)": 3.16}, {"member": "e⁻ + WO(NH2)2 → WO(NH2) + NH2⁻", "ωB97M-V": 3.99, "PBE0-D3(BJ)": 3.89, "r²SCAN-D4": 3.89, "B2GP-PLYP-D3(BJ)": 4.08, "CCSD(T)": 3.9}, {"member": "e⁻ + WO2(NH2)2 → WO2(NH2) + NH2⁻", "ωB97M-V": 3.63, "PBE0-D3(BJ)": 3.74, "r²SCAN-D4": 3.71, "B2GP-PLYP-D3(BJ)": 3.74, "CCSD(T)": 3.55}], "agreement": {"margin": 0.05, "all methods": {"on_each_member's_sign": {"agree": 3, "disagree": 0}, "on_each_pair's_order": {"agree": 2, "disagree": 0, "too_close_to_tell": 1}}, "PBE0-D3(BJ) against ωB97M-V": {"on_each_member's_sign": {"agree": 3, "disagree": 0}, "on_each_pair's_order": {"agree": 3, "disagree": 0}, "mean_difference": 0.143, "mean_absolute_difference_as_percent_of_the_mean_size": 5.8, "mean_absolute_difference_in_changes_between_members_as_percent_of_their_mean_size": 63.4}, "r²SCAN-D4 against ωB97M-V": {"on_each_member's_sign": {"agree": 3, "disagree": 0}, "on_each_pair's_order": {"agree": 2, "disagree": 0, "too_close_to_tell": 1}, "mean_difference": 0.16, "mean_absolute_difference_as_percent_of_the_mean_size": 6.3, "mean_absolute_difference_in_changes_between_members_as_percent_of_their_mean_size": 73.2}, "B2GP-PLYP-D3(BJ) against ωB97M-V": {"on_each_member's_sign": {"agree": 3, "disagree": 0}, "on_each_pair's_order": {"agree": 3, "disagree": 0}, "mean_difference": 0.117, "mean_absolute_difference_as_percent_of_the_mean_size": 3.2, "mean_absolute_difference_in_changes_between_members_as_percent_of_their_mean_size": 7.3}, "CCSD(T) against ωB97M-V": {"on_each_member's_sign": {"agree": 3, "disagree": 0}, "on_each_pair's_order": {"agree": 3, "disagree": 0}, "mean_difference": -0.06, "mean_absolute_difference_as_percent_of_the_mean_size": 1.7, "mean_absolute_difference_in_changes_between_members_as_percent_of_their_mean_size": 9.8}}}, {"quantity": "the threshold at 0 K of dissociative ionisation, in eV", "methods_and_checks": ["A threshold is the least energy that an electron has to bring for the parts at rest, with no barrier or resonance calculated, and a negative one means that the step gives out energy. Single points in PySCF, in a triple-zeta basis with diffuse functions (quadruple zeta for CCSD(T)), on ωB97X-D3(BJ) structures, with a shared spin–orbit shift and, unless the value is vertical, zero-point energy. A member may never have been made. Each ion has the lowest form that any start reached. Other isomers weren't searched for, and may lie lower. The check that follows covers only the members that are marked as within it. On 16 measured thresholds of dissociative ionisation (of halomethanes, three hydrides and three carbonyls), ωB97M-V is off by a mean of 0.25 eV (2.1%), which passes the limit of 3% that was set beforehand, as do its trends."], "members": [{"member": "e⁻ + W(NH2)2 → W(NH2)⁺ + NH2 + 2 e⁻", "note": "The methods disagree on the spin of W(NH2)2: the triplet is lower in ωB97M-V, by up to 0.04 eV. The relaxed W(NH2)2 is taken as the quintet in every method.", "ωB97M-V": 10.82, "PBE0-D3(BJ)": 10.74, "r²SCAN-D4": 10.68, "B2GP-PLYP-D3(BJ)": 10.79, "CCSD(T)": 10.78}, {"member": "e⁻ + WO(NH2)2 → WO(NH2)⁺ + NH2 + 2 e⁻", "note": "The singlet of WO(NH2)⁺ lies too close to its triplet to be sure of its spin.", "ωB97M-V": 12.36, "PBE0-D3(BJ)": 12.1, "r²SCAN-D4": 12.02, "B2GP-PLYP-D3(BJ)": 12.27, "CCSD(T)": 12.3}, {"member": "e⁻ + WO2(NH2)2 → WO2(NH2)⁺ + NH2 + 2 e⁻", "ωB97M-V": 13.05, "PBE0-D3(BJ)": 12.91, "r²SCAN-D4": 12.83, "B2GP-PLYP-D3(BJ)": 12.82, "CCSD(T)": 12.85}], "agreement": {"margin": 0.05, "all methods": {"on_each_member's_sign": {"agree": 3, "disagree": 0}, "on_each_pair's_order": {"agree": 3, "disagree": 0}}, "PBE0-D3(BJ) against ωB97M-V": {"on_each_member's_sign": {"agree": 3, "disagree": 0}, "on_each_pair's_order": {"agree": 3, "disagree": 0}, "mean_difference": -0.16, "mean_absolute_difference_as_percent_of_the_mean_size": 1.3, "mean_absolute_difference_in_changes_between_members_as_percent_of_their_mean_size": 8.1}, "r²SCAN-D4 against ωB97M-V": {"on_each_member's_sign": {"agree": 3, "disagree": 0}, "on_each_pair's_order": {"agree": 3, "disagree": 0}, "mean_difference": -0.233, "mean_absolute_difference_as_percent_of_the_mean_size": 1.9, "mean_absolute_difference_in_changes_between_members_as_percent_of_their_mean_size": 9.0}, "B2GP-PLYP-D3(BJ) against ωB97M-V": {"on_each_member's_sign": {"agree": 3, "disagree": 0}, "on_each_pair's_order": {"agree": 3, "disagree": 0}, "mean_difference": -0.117, "mean_absolute_difference_as_percent_of_the_mean_size": 1.0, "mean_absolute_difference_in_changes_between_members_as_percent_of_their_mean_size": 9.0}, "CCSD(T) against ωB97M-V": {"on_each_member's_sign": {"agree": 3, "disagree": 0}, "on_each_pair's_order": {"agree": 3, "disagree": 0}, "mean_difference": -0.1, "mean_absolute_difference_as_percent_of_the_mean_size": 0.8, "mean_absolute_difference_in_changes_between_members_as_percent_of_their_mean_size": 7.2}}}, {"quantity": "the threshold at 0 K of dissociative attachment, with the electron on what remains, in eV", "methods_and_checks": ["A threshold is the least energy that an electron has to bring for the parts at rest, with no barrier or resonance calculated, and a negative one means that the step gives out energy. Single points in PySCF, in a triple-zeta basis with diffuse functions (quadruple zeta for CCSD(T)), on ωB97X-D3(BJ) structures, with a shared spin–orbit shift and, unless the value is vertical, zero-point energy. A member may never have been made. Each ion has the lowest form that any start reached. Other isomers weren't searched for, and may lie lower. Thresholds of attachment aren't checked against measurements."], "members": [{"member": "e⁻ + W(NH2)2 → W(NH2)⁻ + NH2", "note": "The methods disagree on the spin of W(NH2)2: the triplet is lower in ωB97M-V, by up to 0.04 eV. The relaxed W(NH2)2 is taken as the quintet in every method.", "ωB97M-V": 3.32, "PBE0-D3(BJ)": 3.53, "r²SCAN-D4": 3.5, "B2GP-PLYP-D3(BJ)": 3.51, "CCSD(T)": 3.29}, {"member": "e⁻ + WO(NH2)2 → WO(NH2)⁻ + NH2", "note": "The methods disagree on the spin of WO(NH2)⁻: the singlet is lower in r²SCAN-D4, by up to 0.02 eV. The relaxed WO(NH2)⁻ is taken as the triplet in every method.", "ωB97M-V": 3.32, "PBE0-D3(BJ)": 3.35, "r²SCAN-D4": 3.46, "B2GP-PLYP-D3(BJ)": 3.49, "CCSD(T)": 3.31}, {"member": "e⁻ + WO2(NH2)2 → WO2(NH2)⁻ + NH2", "ωB97M-V": 2.41, "PBE0-D3(BJ)": 2.56, "r²SCAN-D4": 2.61, "B2GP-PLYP-D3(BJ)": 2.58, "CCSD(T)": 2.36}], "agreement": {"margin": 0.05, "all methods": {"on_each_member's_sign": {"agree": 3, "disagree": 0}, "on_each_pair's_order": {"agree": 2, "disagree": 0, "too_close_to_tell": 1}}, "PBE0-D3(BJ) against ωB97M-V": {"on_each_member's_sign": {"agree": 3, "disagree": 0}, "on_each_pair's_order": {"agree": 2, "disagree": 0, "too_close_to_tell": 1}, "mean_difference": 0.13, "mean_absolute_difference_as_percent_of_the_mean_size": 4.3, "mean_absolute_difference_in_changes_between_members_as_percent_of_their_mean_size": 19.8}, "r²SCAN-D4 against ωB97M-V": {"on_each_member's_sign": {"agree": 3, "disagree": 0}, "on_each_pair's_order": {"agree": 2, "disagree": 0, "too_close_to_tell": 1}, "mean_difference": 0.173, "mean_absolute_difference_as_percent_of_the_mean_size": 5.7, "mean_absolute_difference_in_changes_between_members_as_percent_of_their_mean_size": 6.6}, "B2GP-PLYP-D3(BJ) against ωB97M-V": {"on_each_member's_sign": {"agree": 3, "disagree": 0}, "on_each_pair's_order": {"agree": 2, "disagree": 0, "too_close_to_tell": 1}, "mean_difference": 0.177, "mean_absolute_difference_as_percent_of_the_mean_size": 5.9, "mean_absolute_difference_in_changes_between_members_as_percent_of_their_mean_size": 2.2}, "CCSD(T) against ωB97M-V": {"on_each_member's_sign": {"agree": 3, "disagree": 0}, "on_each_pair's_order": {"agree": 2, "disagree": 0, "too_close_to_tell": 1}, "mean_difference": -0.03, "mean_absolute_difference_as_percent_of_the_mean_size": 1.0, "mean_absolute_difference_in_changes_between_members_as_percent_of_their_mean_size": 4.4}}}]}